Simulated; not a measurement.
{"formula": "GeS", "space_group": "Cmcm", "property": "band gap", "method": {"name": "HSE06, without phonons or spin–orbit coupling, but for the values that name the coupling", "program": "dft", "known_error": "In our tests on 27 semiconductors to which it gave under 1 eV, HSE06 missed the measured gap by 0.2 eV on average."}, "notes": ["HSE06's band edges were sought on its k-mesh, at points where the ground state's bands lie at or near their edges, and where its own levels pointed to a narrower gap. So a place that symmetry doesn't fix is usually taken from those bands, and is only rough.", "Coordinates of k are in the reciprocal axes of the conventional cell."], "values": {"band_gap_eV": 0.83, "gap_type": "indirect", "valence_top_at": "near k = (0, 1, 0.34)", "conduction_bottom_at": "zone-boundary point k = (0, 1, 0)", "least_direct_gap_eV": 1.46, "least_direct_gap_at": "near k = (0, 0.97, 0.34)", "band_gap_with_spin_orbit_eV": 0.82}, "measured": ["Measured on GeS (Pnma): band gap 1.77 eV (298 K).", "Measured on GeS (phase not stated): band gap 1.65 eV (indirect, bulk).", "Measured on GeS (Pnma): smallest direct gap 1.6 eV (single crystal, room-temperature absorption)."], "structure": {"cell": {"a": 3.854, "b": 10.839, "c": 3.841}, "sites": [["Ge", "4c", 0, 0.1351, 0.25], ["S", "4c", 0, 0.3523, 0.25]], "relaxed_in": "r²SCAN+rVV10", "starting_structure": "a calculated one from the Alexandria database"}, "ground_state": {"method": "r²SCAN+rVV10", "program": "dft", "energy_above_hull_meV_per_atom": 88, "band_gap_eV": 0.51, "magnetic_order": "none"}, "notes_on_the_results": {"notes": ["The gap with spin–orbit coupling is HSE06's, less the 0.01 eV that the coupling takes from the gap in r²SCAN on this structure.", "The remaining notes are on the crystal's structure and ground state.", "Another structure of this formula, a measured one (COD 2107064) in space group Pnma, lies 68 meV per atom below the crystal."]}, "run_times": {"this_property": ["HSE06 single point with band energies (4 atoms, 192 k-points, bands at 9 k-points): 17 s on 16 vCPUs (AMD EPYC).", "r²SCAN single point, 2 runs (4 atoms): 5 s (120 k-points) and 7 s (480 k-points) on 4 vCPUs (AMD EPYC).", "r²SCAN single point with band energies, 5 runs (4 atoms, 256 k-points): from 5 s (bands at 64 k-points) to 11 s (bands at 263 k-points) on 4 vCPUs (AMD EPYC), summing to 34 s.", "r²SCAN+SOC single point with band energies (4 atoms, 200 k-points, with a search for the band edges over many further k-points): 6 s on 16 vCPUs (AMD EPYC).", "Together these used 9.2 vCPU-minutes.", "Of these, the runs added for a study of the band edges with spin–orbit coupling (methods run: r²SCAN, r²SCAN+SOC) used 4.7 vCPU-minutes.", "A calculation may also rest on runs that weren't added for it."]}}